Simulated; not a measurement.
{"formula": "K3NaFeCl6", "space_group": "C2/c", "property": "effective masses", "method": {"name": "r²SCAN+U+rVV10 without spin–orbit coupling or phonons, as the bare bands' conductivity masses, averaged over each edge's carriers at 300 K", "program": "The DFT code and BoltzTraP2 26.3.1"}, "notes": ["A carrier's mass is the harmonic mean over directions.", "The distance to the next band is the least at one k-point, among the states within 0.1 eV of the edge.", "The moments are held in their order, which a real crystal may have lost at 300 K. Another order, even of nearly the same energy, can halve or double a heavy mass.", "Values are capped at 50 mₑ. A heavier mass is only rough, and the interpolation's noise can make it far too light.", "These masses can depend strongly on the U, and with the same U two codes differed by a quarter in one of our tests. Real carriers in such a crystal may hop as small polarons, which are left out.", "Coordinates of k are in the reciprocal axes of the conventional cell.", "The remaining notes are on the crystal's structure and ground state.", "The crystal's structure is within 0.1 Å of space group R-3c.", "In our tests on five chlorides and bromides, the gap in r²SCAN with a U was up to 1.5 eV too narrow.", "r²SCAN+U+rVV10 can choose the wrong magnetic order, or give one to a crystal that really has none.", "With a U, an order of the d orbitals can distort a crystal far more than it really does."], "caution": "Some of these results are doubtful; see the notes after them.", "structure": {"cell": {"a": 11.337, "b": 11.904, "c": 8.281, "beta": 93.09}, "sites": [["K", "4e", 0, 0.1283, 0.25], ["K", "8f", 0.1914, 0.4383, 0.3727], ["Na", "4e", 0, 0.7489, 0.25], ["Fe", "4c", 0.25, 0.25, 0], ["Cl", "8f", 0.0661, 0.3555, 0.0464], ["Cl", "8f", 0.1263, 0.083, 0.9188], ["Cl", "8f", 0.2314, 0.314, 0.7084]], "relaxed_in": "r²SCAN+U+rVV10 (U = 2.5 eV on Fe)", "starting_structure": "a measured one from the Crystallography Open Database"}, "values": {"electron_mass_mₑ": "over 50", "electron_masses_by_direction_mₑ": {"along c": "over 50", "along b": "over 50", "normal to the bc plane": "over 50"}, "electron_density_of_states_mass_mₑ": 18, "effective_density_of_conduction_states_at_300_K_per_cm3": 2e+21, "conduction_bottom_at": "zone-boundary point k = (0.5, 0.5, 0)", "distance_to_the_next_conduction_band_of_its_spin_eV": 0.18, "hole_mass_mₑ": "over 50", "hole_masses_by_direction_mₑ": {"normal to the ab plane": "over 50", "along a": "over 50", "along b": "over 50"}, "hole_density_of_states_mass_mₑ": 21, "effective_density_of_valence_states_at_300_K_per_cm3": 2.3e+21, "valence_top_at": "zone-boundary point k = (0, 1, 0)", "distance_to_the_next_valence_band_of_its_spin_eV": 0.65}, "ground_state": {"method": "r²SCAN+U+rVV10", "program": "dft", "energy_above_hull_meV_per_atom": 0, "magnetic_order": "antiferromagnetic", "kind_of_order_is_decided_in_this_method": false}, "notes_on_the_results": {"notes": ["The conduction band comes within 0.02 eV of its bottom at the zone-boundary point k = (0, 1, 0) too.", "Electrons, whose edge lies at the zone-boundary point k = (0.5, 0.5, 0): 63 mₑ along c, 390 along b and 410 normal to the bc plane, with a harmonic mean of 140. Their band comes within 0.02 eV of that edge at the zone-boundary point k = (0, 1, 0), where the gap counts as direct. Their density-of-states mass, with all bands and valleys, is 18.3 mₑ. At the edge's own wavevector, the next band of its spin lies 0.20 eV higher. Among the states within 0.1 eV of the edge, that vertical distance falls to about 0.18 eV.", "Holes, whose edge lies at the zone-boundary point k = (0, 1, 0): 120 mₑ normal to the ab plane, 560 along a and 790 along b, with a harmonic mean of 260. Their density-of-states mass, with all bands and valleys, is 20.6 mₑ. At the edge's own wavevector, the next band of its spin lies 0.74 eV lower. Among the states within 0.1 eV of the edge, that vertical distance falls to about 0.65 eV.", "HSE06 puts the valence top at zone-boundary point k = (0.5, 0.5, 0), so the holes' masses may differ from these.", "The remaining notes are on the crystal's structure and ground state.", "The crystal's relaxation began in space group R-3c with 22 atoms in the primitive cell, and didn't keep that symmetry.", "The magnetic order is undecided, since the lowest states are too close to rank with confidence.", "The gap depends on the order: in r²SCAN+U+rVV10 and on the same k-points, another state, with a net moment of 4.0 μB per formula unit, has a gap that is 0.09 eV narrower."], "on_the_method": {"known_error": "We have no test on magnets or on bands as narrow as its electrons' and holes', whose masses depend strongly on the functional and the U, and whose real carriers often hop as small polarons."}}, "run_times": {"this_property": ["r²SCAN+U+rVV10 single point with band energies, 4 runs (22 atoms, 96 k-points, spin-polarised): from 70 s (bands at 50 k-points) to 2.6 min (bands at 320 k-points) on 16 vCPUs (AMD EPYC), summing to 7.5 min.", "BoltzTraP2, band interpolation and Boltzmann transport (22 atoms, 6 bands, 50 irreducible k-points): 3 s on 4 vCPUs (AMD EPYC).", "Together these used 2.0 vCPU-hours."]}}